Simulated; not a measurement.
{"formula": "C18H13BrO2S", "space_group": "P2_1", "property": "Bader charges", "method": {"name": "r²SCAN+rVV10, with Bader's analysis of the density", "program": "our DFT code", "known_error": "In our tests on over 100 crystals, our DFT code's and VASP's mean charges of an element differed by 0.01 e in the median, and by about 0.3 e at most, in perchlorates, where our DFT code's match a calculation with all the electrons."}, "notes": ["Sites are numbered by element in the order of the structure's list, and are given only where an element's atoms differ by 0.05 e or more.", "A Bader charge is not an oxidation state: in a salt it's usually smaller, and in an alloy it also counts how the atoms share the space.", "Our own script averages the atoms' charges, and gives any maximum of the density on a bond between two like atoms of a non-metal or metalloid to those atoms.", "The remaining notes are on the crystal's structure and ground state.", "In a crystal of molecules, the gap in r²SCAN+rVV10 was typically 35 to 45% narrower than by G₀W₀ in our tests."], "values": {"mean_charges_e": {"C": 0.06, "H": 0.07, "O": -1.18, "S": 0.36, "Br": -0.06}, "charges_of_unlike_sites_e": {"C1": -0.02, "C2": -0.04, "C3": 0.53, "C4": -0.01, "C5": -0.04, "C6": 0.04, "C7": 0.42, "C8": -0.08, "C9": -0.29, "C10": -0.03, "C11": 0.0, "C12": 0.01, "C13": -0.05, "C14": -0.2, "C15": -0.03, "C16": -0.05, "C17": -0.05, "C18": 1.02, "H1": 0.08, "H2": 0.05, "H3": 0.05, "H4": 0.11, "H5": 0.05, "H6": 0.06, "H7": 0.06, "H8": 0.14, "H9": 0.07, "H10": 0.04, "H11": 0.07, "H12": 0.05, "H13": 0.07}, "mean_basin_volumes_Å3": {"C": 10.3, "H": 6.3, "O": 15.6, "S": 23.1, "Br": 34.8}}, "structure": {"cell": {"a": 3.873, "b": 11.018, "c": 16.803, "beta": 91.17}, "sites": [["C", "2a", 0.0207, 0, 0.3698], ["C", "2a", 0.042, 0.0365, 0.5147], ["C", "2a", 0.0874, 0.9241, 0.3065], ["C", "2a", 0.1245, 0.9656, 0.4475], ["C", "2a", 0.131, 0.0001, 0.5901], ["C", "2a", 0.1765, 0.0432, 0.0052], ["C", "2a", 0.1951, 0.5563, 0.786], ["C", "2a", 0.2304, 0.0293, 0.9229], ["C", "2a", 0.2685, 0.9404, 0.0464], ["C", "2a", 0.2749, 0.8151, 0.3186], ["C", "2a", 0.3089, 0.8549, 0.4602], ["C", "2a", 0.3205, 0.8913, 0.6037], ["C", "2a", 0.3442, 0.9064, 0.7516], ["C", "2a", 0.3647, 0.9175, 0.9017], ["C", "2a", 0.3841, 0.7822, 0.3933], ["C", "2a", 0.4083, 0.8217, 0.5382], ["C", "2a", 0.4297, 0.853, 0.6824], ["C", "2a", 0.4652, 0.8574, 0.8278], ["H", "2a", 0.0276, 0.634, 0.7737], ["H", "2a", 0.0565, 0.0556, 0.6402], ["H", "2a", 0.0995, 0.6203, 0.4945], ["H", "2a", 0.0774, 0.1249, 0.0321], ["H", "2a", 0.1234, 0.5835, 0.6384], ["H", "2a", 0.175, 0.9843, 0.7524], ["H", "2a", 0.263, 0.5541, 0.849], ["H", "2a", 0.2474, 0.9241, 0.1096], ["H", "2a", 0.3328, 0.7597, 0.2672], ["H", "2a", 0.4297, 0.5622, 0.7514], ["H", "2a", 0.4031, 0.2736, 0.3141], ["H", "2a", 0.4407, 0.2394, 0.4528], ["H", "2a", 0.4698, 0.1992, 0.5978], ["O", "2a", 0.0167, 0.4446, 0.7695], ["O", "2a", 0.359, 0.2638, 0.1672], ["S", "2a", 0.4242, 0.8302, 0.9863], ["Br", "2a", 0.1364, 0.1616, 0.8542]], "relaxed_in": "r²SCAN+rVV10", "starting_structure": "a measured one from the Crystallography Open Database"}, "ground_state": {"method": "r²SCAN+rVV10", "program": "our DFT code", "energy_above_hull_meV_per_atom": 227, "magnetic_order": "none"}, "notes_on_the_results": {"notes": ["The remaining notes are on the crystal's structure and ground state.", "Its volume ends 6% smaller than in the measured structure from which it began. The calculation leaves out thermal and zero-point expansion."]}, "run_times": {"this_property": ["Our DFT code, r²SCAN+rVV10 single point with Bader charges (70 atoms, 60 k-points): 64 s on 16 vCPUs (Intel Xeon)."]}}